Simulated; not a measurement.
{"material": "amorphous SiO₂/largely crystalline HfO₂ with an oxide layer of Tm, at 3.6×10¹⁴ cations/cm²", "family": "thinner and thicker dipole layers between amorphous silica and largely crystalline hafnia", "design": {"dopant": "Tm", "codopant": null, "share": 50, "cations": 4}, "added_cations_1e14_per_cm2": {"Tm": 3.63}, "method": "Learned potentials made this structure. NEP89 quenched the two films, and PET-MAD relaxed them, and then, with every mass set to 25 u, melted the middle of the stack at 5000 K, held it at 3200 K for 4.5 ps, cooled it to 1400 K in 9 ps and then to 100 K, and relaxed it. r²SCAN in our DFT code at 500 eV (PAW, Γ point, dipole correction) then relaxed it for up to 12 steps, towards 0.12 eV/Å. Atoms tagged 0 stayed where the potentials put them, and those tagged 2 moved as one body. The undoped stacks' and crystalline oxides' values were calculated beforehand in our DFT code, with the same PAW files. A threshold shift is the vacuum step of a blank, which is the same stack with a layer of HfO₂, less this stack's. The learned potential is poor for open 4f shells, so it melted Lu in place of Tm, and only the DFT relaxation tells the two apart. There Tm is trivalent, with its 4f electrons held in the core, so their levels are left out of the gap. The blank's layer has as many cations as this one. What HSE06 adds to the blank is taken from a blank with eight. No cell was tested for whether bonds still join the silica to the hafnia.", "check_against_measurements": "At this dose the method failed its check. With La, Al and Y, mean shifts from the blank were 0.165 V off, where predicting no shift gives 0.166, though the three came out in the measured order. From the stack with no layer, which wasn't the check's zero, they were 0.05 V off. The measured values were interpolated or scaled from other doses, and the other elements and quantities are unchecked at this one. No measured shift was compared for Tm.", "limits": "There is no silicon channel, gate metal or fixed charge, and the layer was put at the interface by hand. The potentials have no explicit long-range electrostatics. PET-MAD's energies favour large dipoles more than r²SCAN's do, so it probably exaggerates differences between layers. The slab's free faces can set its gap. The melt's height is fixed by an assumed volume for each oxide, which the added thickness mostly repeats.", "note": "This is one small glass. Its step scatters from glass to glass by 0.6 to 1.2 V, depending on the layer, so only the mean of many is a prediction. A state's shares are as our DFT code divides it among the atoms, and another division would give other shares.", "caution": "Some of these results are doubtful; see the notes after them.", "zero_of_the_shifts": "The blank only adds HfO₂ to HfO₂, which should shift nothing, yet its vacuum step lies 0.21 ± 0.05 V from that of the stack with no layer, for an unknown cause. So the zero of these shifts is unsure by about that much, and those from the blank were mostly more negative than the measured ones. This layer's mean shift is negative from the blank and positive from the stack with no layer, so the calculation doesn't show which way it moves a threshold.", "threshold_shift_of_all_cells_V": {"mean": -0.012, "standard_error": 0.068, "cells": 128, "mean_from_the_stack_with_no_layer": 0.201}, "r2SCAN": {"vacuum_step_hafnia_less_silica_eV": -1.89, "slab_gap_eV": 3.475, "highest_filled_state_shares": {"O": 0.95, "Si": 0.02, "Hf": 0.02, "Tm": 0.02}, "lowest_empty_state_shares": {"O": 0.44, "Si": 0.0, "Hf": 0.56, "Tm": 0.0}, "threshold_shift_V": 0.967, "largest_force_left_eV_per_angstrom": 0.088, "dopants": {"Tm": {"effective_coordination_number": 5.36, "oxygen_bond_angstrom": 2.246, "share_of_its_oxygens_on_Si": 0.35, "share_of_its_oxygens_on_Hf": 0.76}}, "Si_O_Si_bridges": 42, "oxygens_on_one_Si": 12, "O_O_bonds": 0}, "structure_from_the_learned_potentials": {"cell_angstrom": [10.5, 10.5, 28.0], "elements": "O O Si Si Si O O O Si O O Si O O Si O Si O Si Si O O O O O Si O Si O O O O Si O Si Si O O Si O O O O Si O O O O O O Si O O Si O O O O O O Si O Si O Si Si O O O Si Si O O O O O O O Hf O O Hf O Hf O Hf Hf O Hf O Hf Hf O O Hf O O O Hf O O O O O O Hf O O Hf O O Hf O O Hf O Hf O Hf O Hf Hf Hf O Hf O Hf O O O Hf O O O O O O O O O Hf O O Hf Tm O Tm Tm O O O O Tm O", "tags": "1110001110011001101110100001111000000010001001111010111100111110101110002211112111212211122112112221222112211121111121111221221112121211221111121111111111", "positions_angstrom": [[5.064, 9.065, 10.968], [9.783, 0.72, 10.466], [0.797, 6.649, 11.035], [5.177, 0.056, 6.864], [10.236, 8.836, 7.25], [8.065, 0.122, 8.564], [5.325, 1.044, 13.219], [1.392, 0.235, 11.99], [10.094, 4.482, 15.419], [1.141, 4.42, 7.644], [4.697, 5.555, 5.684], [2.07, 5.007, 13.508], [0.116, 4.607, 16.987], [2.021, 5.082, 5.279], [1.091, 3.98, 6.078], [1.171, 8.213, 11.224], [4.519, 8.336, 12.356], [6.965, 6.523, 6.827], [9.09, 10.009, 9.678], [4.621, 4.177, 9.304], [1.112, 6.268, 9.484], [5.476, 10.496, 8.427], [8.103, 6.938, 9.148], [4.266, 1.364, 6.465], [8.49, 2.088, 6.835], [3.159, 6.142, 5.81], [2.283, 10.496, 5.494], [5.06, 10.377, 10.006], [1.609, 5.792, 12.142], [1.562, 2.171, 10.306], [5.402, 4.526, 10.691], [9.384, 10.019, 6.454], [2.674, 8.983, 6.008], [4.204, 9.258, 6.585], [2.622, 1.268, 6.478], [8.585, 3.684, 6.491], [8.774, 4.814, 7.671], [2.877, 6.382, 7.397], [2.808, 1.616, 9.426], [6.706, 0.15, 6.258], [2.934, 7.616, 5.126], [1.292, 8.655, 6.839], [10.272, 2.301, 12.412], [8.154, 0.487, 6.986], [1.854, 2.555, 5.899], [8.481, 8.919, 10.77], [3.216, 4.931, 9.427], [5.507, 8.462, 13.658], [4.071, 2.643, 9.164], [9.471, 7.399, 7.058], [6.557, 1.151, 12.164], [7.084, 4.106, 5.9], [6.952, 6.689, 11.287], [0.51, 1.399, 11.309], [6.198, 0.829, 10.65], [4.417, 6.779, 11.856], [10.009, 3.853, 5.645], [5.543, 4.683, 8.047], [3.066, 8.9, 12.864], [9.684, 6.502, 11.176], [8.334, 7.26, 10.708], [6.03, 5.224, 13.19], [1.515, 9.2, 12.463], [2.164, 1.002, 8.037], [5.696, 5.783, 11.705], [2.068, 5.464, 8.46], [3.056, 3.774, 13.217], [3.534, 0.386, 10.173], [9.748, 2.893, 15.304], [8.352, 6.4, 7.69], [6.032, 5.204, 6.574], [10.206, 9.215, 8.831], [9.401, 3.375, 21.23], [1.895, 10.236, 20.611], [7.001, 0.957, 16.786], [0.592, 4.764, 14.22], [7.801, 0.255, 12.834], [7.095, 2.818, 14.752], [3.338, 8.636, 21.059], [7.034, 6.664, 17.368], [4.984, 5.764, 20.004], [8.91, 9.265, 13.754], [9.98, 8.72, 22.874], [5.933, 3.779, 19.965], [1.926, 1.641, 22.536], [3.107, 1.599, 20.873], [8.706, 2.117, 13.645], [9.56, 7.132, 17.881], [8.603, 5.316, 17.696], [4.155, 3.418, 21.026], [8.713, 1.457, 21.025], [0.67, 0.117, 18.834], [8.736, 5.417, 15.517], [6.837, 4.792, 21.77], [5.883, 10.468, 19.948], [4.185, 9.853, 16.45], [9.792, 7.07, 20.988], [7.239, 7.782, 22.801], [5.963, 6.656, 21.849], [1.873, 0.058, 17.166], [9.906, 10.211, 20.734], [1.531, 3.592, 20.736], [2.007, 8.687, 22.69], [6.89, 1.939, 20.183], [1.837, 6.849, 16.984], [0.652, 6.962, 22.449], [1.749, 6.851, 20.751], [2.077, 1.752, 19.084], [5.59, 7.307, 18.721], [2.497, 3.285, 17.034], [1.918, 5.067, 22.759], [3.428, 1.376, 17.275], [9.118, 0.556, 14.966], [5.161, 3.526, 18.204], [6.196, 2.966, 16.546], [5.064, 4.49, 15.684], [8.746, 5.279, 20.99], [8.053, 3.337, 17.288], [1.088, 3.539, 18.604], [2.825, 5.834, 14.718], [0.831, 6.699, 18.739], [3.05, 5.212, 21.05], [0.538, 3.424, 22.43], [9.497, 10.258, 17.72], [8.408, 8.579, 21.396], [9.922, 1.459, 22.718], [2.83, 8.588, 17.26], [10.118, 5.032, 19.334], [1.143, 8.663, 18.673], [7.406, 10.372, 21.394], [3.357, 5.268, 16.51], [9.942, 5.25, 22.771], [7.59, 4.709, 19.352], [5.423, 8.427, 20.612], [7.438, 7.059, 20.337], [4.483, 1.012, 18.953], [3.968, 6.803, 22.111], [4.334, 0.06, 21.297], [4.644, 1.832, 15.739], [7.563, 8.846, 15.341], [8.905, 1.512, 16.79], [7.211, 2.616, 12.264], [3.658, 8.407, 19.046], [0.714, 10.309, 22.324], [6.971, 6.718, 14.537], [8.388, 7.482, 13.311], [5.702, 10.33, 15.059], [8.198, 8.645, 17.307], [10.037, 1.98, 18.754], [6.573, 9.175, 18.553], [2.366, 5.164, 18.929], [0.392, 9.02, 13.628], [5.074, 3.312, 13.719], [4.374, 6.958, 17.118]]}, "structure_after_r2SCAN": {"cell_angstrom": [10.5, 10.5, 28.0], "elements": "O O Si Si Si O O O Si O O Si O O Si O Si O Si Si O O O O O Si O Si O O O O Si O Si Si O O Si O O O O Si O O O O O O Si O O Si O O O O O O Si O Si O Si Si O O O Si Si O O O O O O O Hf O O Hf O Hf O Hf Hf O Hf O Hf Hf O O Hf O O O Hf O O O O O O Hf O O Hf O O Hf O O Hf O Hf O Hf O Hf Hf Hf O Hf O Hf O O O Hf O O O O O O O O O Hf O O Hf Tm O Tm Tm O O O O Tm O", "tags": "1110001110011001101110100001111000000010001001111010111100111110101110002211112111212211122112112221222112211121111121111221221112121211221111121111111111", "positions_angstrom": [[5.137, 9.224, 11.021], [9.823, 0.797, 10.41], [0.837, 6.796, 10.964], [5.177, 0.056, 6.864], [10.236, 8.836, 7.25], [8.065, 0.122, 8.564], [5.349, 1.284, 13.106], [1.383, 0.389, 11.986], [10.188, 4.705, 15.265], [1.141, 4.42, 7.644], [4.697, 5.555, 5.684], [2.184, 5.234, 13.414], [0.242, 4.826, 16.824], [2.021, 5.082, 5.279], [1.091, 3.98, 6.078], [1.197, 8.374, 11.104], [4.514, 8.485, 12.359], [6.965, 6.523, 6.827], [9.128, 10.062, 9.662], [4.621, 4.22, 9.308], [1.107, 6.328, 9.434], [5.476, 10.496, 8.427], [8.183, 6.984, 9.145], [4.266, 1.364, 6.465], [8.49, 2.088, 6.835], [3.159, 6.142, 5.81], [2.283, 10.496, 5.494], [5.063, 10.476, 9.997], [1.724, 6.002, 12.052], [1.589, 2.279, 10.236], [5.383, 4.644, 10.692], [9.384, 10.019, 6.454], [2.674, 8.983, 6.008], [4.204, 9.258, 6.585], [2.622, 1.268, 6.478], [8.585, 3.684, 6.491], [8.774, 4.814, 7.671], [2.877, 6.382, 7.397], [2.824, 1.663, 9.393], [6.706, 0.15, 6.258], [2.934, 7.616, 5.126], [1.292, 8.655, 6.839], [10.3, 2.507, 12.265], [8.154, 0.487, 6.986], [1.854, 2.555, 5.899], [8.531, 9.013, 10.808], [3.201, 4.944, 9.442], [5.463, 8.629, 13.682], [4.093, 2.681, 9.141], [9.471, 7.399, 7.058], [6.566, 1.366, 12.036], [7.084, 4.106, 5.9], [6.938, 6.839, 11.185], [0.532, 1.531, 11.232], [6.166, 1.024, 10.544], [4.423, 6.938, 11.826], [10.009, 3.853, 5.645], [5.543, 4.683, 8.047], [3.045, 9.039, 12.819], [9.733, 6.624, 11.204], [8.375, 7.345, 10.701], [6.078, 5.425, 13.123], [1.505, 9.329, 12.378], [2.164, 1.002, 8.037], [5.702, 5.947, 11.647], [2.068, 5.464, 8.46], [3.145, 3.987, 13.131], [3.527, 0.444, 10.173], [9.851, 3.118, 15.12], [8.352, 6.4, 7.69], [6.032, 5.204, 6.574], [10.206, 9.215, 8.831], [9.616, 3.759, 21.065], [2.111, 10.62, 20.446], [7.12, 1.267, 16.678], [0.707, 5.005, 14.102], [7.772, 0.451, 12.722], [7.219, 3.081, 14.636], [3.553, 9.02, 20.895], [7.216, 6.996, 17.202], [5.195, 6.157, 19.848], [8.87, 9.395, 13.556], [10.195, 9.103, 22.71], [6.15, 4.154, 19.819], [2.141, 2.025, 22.371], [3.322, 1.983, 20.708], [8.749, 2.32, 13.494], [9.769, 7.451, 17.676], [8.798, 5.638, 17.533], [4.37, 3.802, 20.861], [8.928, 1.84, 20.86], [0.846, 0.489, 18.701], [8.844, 5.642, 15.396], [7.052, 5.176, 21.606], [6.094, 10.851, 19.783], [4.334, 10.24, 16.341], [10.007, 7.453, 20.824], [7.454, 8.166, 22.636], [6.178, 7.04, 21.685], [2.022, 0.419, 17.025], [10.122, 10.595, 20.57], [1.746, 3.975, 20.572], [2.222, 9.071, 22.525], [7.076, 2.317, 20.033], [2.035, 7.188, 16.85], [0.868, 7.346, 22.285], [1.965, 7.235, 20.586], [2.265, 2.124, 18.927], [5.783, 7.684, 18.556], [2.678, 3.641, 16.889], [2.134, 5.45, 22.594], [3.587, 1.718, 17.126], [9.148, 0.764, 14.805], [5.33, 3.938, 18.076], [6.361, 3.321, 16.438], [5.307, 4.905, 15.582], [8.961, 5.663, 20.826], [8.218, 3.622, 17.177], [1.261, 3.895, 18.46], [2.952, 6.058, 14.62], [1.02, 7.068, 18.592], [3.265, 5.596, 20.886], [0.753, 3.808, 22.266], [9.674, 10.616, 17.585], [8.624, 8.963, 21.231], [10.137, 1.843, 22.553], [2.988, 8.949, 17.11], [10.323, 5.405, 19.176], [1.319, 9.026, 18.53], [7.621, 10.756, 21.229], [3.545, 5.592, 16.414], [10.158, 5.634, 22.606], [7.8, 5.075, 19.196], [5.638, 8.811, 20.448], [7.657, 7.445, 20.173], [4.678, 1.39, 18.792], [4.183, 7.186, 21.946], [4.549, 0.444, 21.133], [4.803, 2.207, 15.602], [7.594, 9.12, 15.209], [9.012, 1.793, 16.605], [7.235, 2.819, 12.13], [3.847, 8.771, 18.889], [0.929, 10.693, 22.159], [6.852, 6.918, 14.59], [8.279, 7.624, 13.263], [5.855, 10.631, 14.939], [8.399, 8.978, 17.122], [10.184, 2.313, 18.772], [6.781, 9.528, 18.393], [2.562, 5.52, 18.752], [0.347, 9.097, 13.501], [5.151, 3.513, 13.616], [4.571, 7.338, 16.947]]}, "notes_on_the_results": {"known_limit": "Where our DFT code holds a lanthanide's 4f shell in the core, it uses pslibrary's PAW files with an added f projector. That projector was set by agreement with VASP, so a repeat in VASP isn't wholly independent. "}, "run_times": ["melt and quench of 2 cells with the learned potential PET-MAD, 64 runs (154 atoms): 1,906 to 5,126 s each on 4 vCPUs (AMD EPYC, Intel Xeon).", "r²SCAN relaxation in our DFT code, 128 runs (154 atoms): 114 to 823 s each on 16 vCPUs (AMD EPYC, Intel Xeon).", "HSE06 single point in our DFT code, 4 runs (154 atoms): 477 to 564 s each on 16 vCPUs (AMD EPYC)."]}